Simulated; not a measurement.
{"formula": "Pb2Eu2O7", "space_group": "Fd-3m", "property": "refractive index and optical absorption", "method": {"name": "r²SCAN by independent particles, moved to HSE06's gap, without excitons, local fields, phonons or spin–orbit coupling", "program": "dft", "known_error": "We have no test on magnets, and in our tests on 54 other crystals with direct gaps over 1.2 eV, it missed the refractive index measured below the gap by 3% on average."}, "notes": ["Spin–orbit coupling, which is left out, splits a partly filled f shell, and may change the gap and this spectrum markedly.", "The onsets share the error of HSE06's gap. We have no test on trivalent europium, whose empty 4f level may set the gap, and in our tests on three chalcogenides of divalent europium, whose gaps start from 4f levels, HSE06 was 1 to 1.5 eV narrower than the measured gap.", "The remaining notes are on the crystal's structure and ground state.", "r²SCAN puts Eu's filled 4f levels too high, which narrows the gap of a compound of divalent Eu or closes it, and its volume can be 5% too small. It also binds trivalent Eu too weakly, by about 0.6 eV for each Eu atom beyond its usual error, in our test against measurement.", "Beside the open 4f shell of trivalent Ce, Eu or Yb, the gap in r²SCAN usually opens at the 4f levels, and was 4 to 8 times too narrow in our tests on five oxides.", "r²SCAN can choose the wrong magnetic order, or give one to a crystal that really has none."], "caution": "Some of these results are doubtful; see the notes after them.", "values": {"refractive_index_at_long_wavelengths": 2.2, "electronic_permittivity": 4.82, "refractive_index_at_589_nm": 2.34, "abbe_number": null, "onset_of_direct_absorption_at_1_per_μm_eV": 2.45, "onset_above_band_gap_eV": 0.22, "onset_of_direct_absorption_at_10_per_μm_eV": 3.55, "direct_absorption_at_589_nm_per_μm": 0, "efficiency_of_an_ideal_solar_cell_0.5_μm_thick_by_direct_absorption_percent": 12.9}, "structure": {"origin_choice": 2, "cell": {"a": 10.784}, "sites": [["Pb", "16c", 0, 0, 0], ["Eu", "16d", 0.5, 0.5, 0.5], ["O", "8b", 0.375, 0.375, 0.375], ["O", "48f", 0.3446, 0.125, 0.125]], "relaxed_in": "r²SCAN", "starting_structure": "a calculated one from the Alexandria database"}, "ground_state": {"method": "r²SCAN", "program": "dft", "energy_above_hull_meV_per_atom": 0, "magnetic_order": "ferromagnetic"}, "notes_on_the_results": {"notes": ["Every transition is moved up by 1.84 eV, which makes the least direct gap 2.23 eV, as in HSE06. That is also its band gap.", "The transition across r²SCAN's least direct gap, at Γ, is forbidden or nearly so: its Kane energy 2|p|²/m is under 0.01 eV. The first transition at that point whose mean Kane energy is 1 eV or more lies 0.96 eV higher.", "Up to 9 eV, the mean ε₂, smoothed by 0.1 eV, has 6 peaks, of which the lowest in energy and the most prominent are 1.1 at 3.0 eV, 4.0 at 5.3 eV, 4.5 at 7.6 eV and 4.6 at 8.4 eV.", "The index rises by 0.2279 from 656 to 486 nm, for an Abbe number of 5.9, which doesn't count, since the crystal absorbs at or near those wavelengths.", "Sunlight (AM1.5G) offers 10.1 mA/cm² above the band gap of 2.23 eV, of which a film 500 nm thick on a mirror, with no reflection at its front, absorbs 7.3. With only the radiative loss of a perfect absorber with that gap, a film's efficiency would be 12.9%. That is as uncertain as the absorption near the edge.", "The shift exceeds the gap that it corrects, so the strength of the absorption near the edge is uncertain. Where that absorption is strong, the index is uncertain too, even at long wavelengths. In a magnet one shift for all transitions is crude, and those within an ion's own shell, which colour many such crystals, are missing. With Pb, spin–orbit coupling could lower the edge by anything from almost nothing to about 1.2 eV, and no value from this spectrum is corrected for that. If p, d or f levels of Pb form a band edge, spin–orbit coupling mixes them, which can brighten a weak or forbidden transition, though not one that parity forbids. r²SCAN misplaces the f levels of Eu, so the transitions from or to them are unreliable.", "The remaining notes are on the crystal's structure and ground state.", "Its Eu has a moment of about 6 μB, which marks it as trivalent, or nearly so. The real trivalent ion has no moment in its ground state, since its orbital moment, which is left out here, cancels its spin. r²SCAN also puts its one empty majority-spin 4f level at or just above the Fermi level, which closes any real gap or makes it far too narrow."]}, "run_times": {"this_property": ["HSE06 single point with band energies (22 atoms, 3×3×3 k-mesh, bands at 3 k-points, spin-polarised): 54 s on 16 vCPUs (Intel Xeon).", "r²SCAN single point with independent-particle optics (22 atoms, 128 k-points, 231 bands, k·p interpolation between the k-points, spin-polarised): 3.8 min on 4 vCPUs (Intel Xeon).", "r²SCAN single point with independent-particle optics (22 atoms, 128 k-points, 1 k-point for the optics, 74 empty bands, spin-polarised): 2.1 min on 4 vCPUs (Intel Xeon).", "Together these used 38 vCPU-minutes."]}}